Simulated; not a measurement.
{"material": "amorphous SiO₂/largely crystalline HfO₂ with an oxide layer of 50% Ag and 50% V", "family": "dipole layers between amorphous silica and largely crystalline hafnia", "design": {"dopant": "Ag", "codopant": "V", "share": 50}, "added_cations_1e14_per_cm2": {"Ag": 3.63, "V": 3.63}, "method": "Learned potentials made this structure. NEP89 quenched the two films, and PET-MAD relaxed them, and then, with every mass set to 25 u, melted the middle of the stack at 5000 K, held it at 3200 K for 4.5 ps, cooled it to 1400 K in 9 ps and then to 100 K, and relaxed it. r²SCAN at 500 eV (PAW, Γ point, dipole correction) then relaxed it for up to 12 steps, towards 0.12 eV/Å. Atoms tagged 0 stayed where the potentials put them, and those tagged 2 moved as one body. The undoped stacks' and crystalline oxides' values were calculated beforehand in the DFT code, with the same PAW files. A threshold shift is the vacuum step of a blank, which is the same stack with a layer of HfO₂, less this stack's.", "check_against_measurements": "This method missed its check: for six elements, differences between mean shifts were 0.32 V off, where 0.25 was allowed and predicting no change gives 0.44. That supports a large change's direction, and not its size. The other quantities are unchecked. No measured shift was compared for Ag. No measured shift was compared for V.", "limits": "There is no silicon channel, gate metal or fixed charge, and the layer was put at the interface by hand. The potentials have no explicit long-range electrostatics. PET-MAD's energies favour large dipoles more than r²SCAN's do, so it probably exaggerates differences between layers. The slab's free faces can set its gap. The melt's height is fixed by an assumed volume for each oxide, which the added thickness mostly repeats.", "note": "This is one small glass. Its step scatters from glass to glass by 0.6 to 1.2 V, depending on the layer, so only the mean of many is a prediction. A state's shares are as the DFT code divides it among the atoms, and another division would give other shares.", "zero_of_the_shifts": "The blank only adds HfO₂ to HfO₂, which should shift nothing, yet its vacuum step lies 0.26 ± 0.05 V from that of the stack with no layer, for an unknown cause. So the zero of these shifts is unsure by about that much, and those from the blank were mostly more negative than the measured ones.", "threshold_shift_of_all_cells_V": {"mean": -0.588, "standard_error": 0.077, "cells": 123, "mean_from_the_stack_with_no_layer": -0.32}, "r2SCAN": {"vacuum_step_hafnia_less_silica_eV": -0.813, "slab_gap_eV": 1.526, "highest_filled_state_shares": {"O": 0.4, "Si": 0.01, "Hf": 0.0, "V": 0.04, "Ag": 0.55}, "lowest_empty_state_shares": {"O": 0.25, "Si": 0.01, "Hf": 0.01, "V": 0.72, "Ag": 0.01}, "threshold_shift_V": -0.553, "largest_force_left_eV_per_angstrom": 0.277, "dopants": {"Ag": {"effective_coordination_number": 3.18, "oxygen_bond_angstrom": 2.283, "share_of_its_oxygens_on_Si": 0.3, "share_of_its_oxygens_on_Hf": 0.4}, "V": {"effective_coordination_number": 3.81, "oxygen_bond_angstrom": 1.732, "share_of_its_oxygens_on_Si": 0.13, "share_of_its_oxygens_on_Hf": 0.53}}, "Si_O_Si_bridges": 46, "oxygens_on_one_Si": 4, "O_O_bonds": 0}, "structure_from_the_learned_potentials": {"cell_angstrom": [10.5, 10.5, 29.0], "elements": "O O O O O Si Si O Si Si Si Si O O O O O O Si O O O Si O Si Si O Si Si O O O O O O Si O O O O Si O O O O Si Si Si O O O Si Si Si O O O O O O O Si O O O Si O O Si Si O O Hf O O O Hf Hf O O O O Hf O O Hf O O Hf O Hf O O O Hf O O O O O Hf Hf O O O O O O O Hf O O O O O O O Hf Hf Hf Hf O O O O O Hf O O Hf Hf O O Hf Hf O O Hf Hf O Hf Hf O O O O O O O V Ag O Ag O V V O O O V O Ag O Ag", "tags": "00011101110100101100001110110011101000110001010010101100001001111000111112211211212111211122221112222112222221121112112221112222221211211211122111111111111111111111", "positions_angstrom": [[0.65, 7.372, 8.536], [7.923, 1.244, 8.764], [8.606, 9.774, 5.751], [10.309, 4.255, 12.288], [2.72, 9.52, 10.885], [7.73, 6.746, 9.954], [7.054, 9.508, 6.194], [6.349, 7.073, 10.753], [7.906, 2.84, 9.111], [5.126, 6.376, 11.574], [3.577, 5.791, 7.126], [2.638, 8.094, 11.742], [9.646, 9.429, 8.059], [1.666, 3.479, 5.199], [8.864, 7.888, 10.036], [0.365, 2.667, 7.298], [7.884, 3.823, 12.737], [2.056, 6.86, 10.802], [6.63, 6.561, 6.929], [2.725, 1.775, 6.821], [2.504, 6.864, 6.527], [7.392, 6.573, 8.374], [2.325, 2.847, 11.183], [1.508, 1.432, 11.138], [6.272, 3.803, 12.952], [6.426, 0.661, 8.502], [5.621, 0.763, 9.923], [8.911, 4.183, 11.513], [10.016, 9.482, 6.491], [9.395, 3.806, 5.427], [8.955, 3.064, 10.33], [4.159, 7.57, 12.119], [1.728, 8.322, 13.078], [0.58, 0.2, 6.308], [5.456, 3.741, 17.395], [1.262, 1.297, 7.311], [8.175, 3.65, 7.74], [7.003, 2.709, 5.5], [6.394, 3.219, 9.693], [4.194, 5.385, 10.701], [0.353, 3.848, 6.151], [1.536, 0.612, 8.739], [5.041, 6.431, 7.218], [3.764, 2.523, 10.495], [3.737, 4.37, 6.381], [0.697, 7.39, 14.004], [5.783, 1.675, 5.81], [3.136, 2.977, 5.816], [5.765, 5.317, 12.639], [4.432, 2.27, 5.082], [2.282, 3.447, 12.71], [7.929, 3.869, 6.153], [2.677, 5.506, 10.128], [1.555, 0.033, 10.276], [6.676, 9.743, 7.767], [6.801, 7.912, 6.024], [5.627, 1.62, 7.444], [6.175, 0.134, 5.368], [1.832, 9.194, 17.958], [0.434, 5.36, 6.768], [0.163, 8.031, 6.074], [10.147, 8.491, 9.266], [0.299, 9.498, 10.358], [8.403, 5.485, 10.712], [0.603, 7.688, 15.633], [0.928, 6.899, 6.98], [2.892, 5.455, 8.558], [7.207, 5.324, 6.042], [5.352, 2.266, 10.543], [1.054, 4.362, 13.318], [1.788, 4.161, 10.373], [1.35, 5.908, 13.626], [10.322, 2.506, 18.636], [1.632, 0.081, 21.905], [10.376, 8.186, 23.915], [1.202, 3.987, 17.849], [6.815, 7.676, 18.492], [3.38, 1.498, 22.388], [0.73, 3.68, 14.769], [10.425, 1.194, 20.303], [6.881, 0.128, 23.859], [9.675, 7.446, 13.454], [10.378, 6.746, 22.391], [5.124, 6.455, 18.302], [7.442, 5.009, 16.073], [8.734, 5.284, 19.712], [5.128, 7.861, 22.101], [1.59, 6.687, 18.265], [1.642, 10.333, 19.746], [3.448, 1.222, 20.22], [5.129, 9.334, 23.49], [8.64, 5.332, 21.905], [3.379, 0.128, 23.861], [8.626, 7.858, 22.103], [3.416, 2.348, 18.39], [3.341, 6.491, 20.228], [8.658, 1.236, 18.547], [6.875, 8.187, 23.918], [5.128, 2.612, 22.098], [6.88, 5.377, 23.86], [5.129, 4.084, 23.488], [1.534, 5.3, 19.727], [5.165, 8.993, 18.376], [10.382, 5.377, 23.865], [3.379, 5.379, 23.863], [3.38, 8.188, 23.915], [8.64, 0.081, 21.905], [1.631, 5.331, 21.906], [10.381, 0.126, 23.863], [0.16, 8.085, 17.592], [10.448, 3.974, 20.025], [8.629, 2.609, 22.103], [6.663, 3.938, 19.829], [10.414, 9.152, 19.613], [1.632, 1.409, 18.451], [1.628, 7.859, 22.104], [7.296, 1.506, 16.506], [3.395, 7.864, 18.478], [3.377, 6.748, 22.39], [6.876, 6.748, 22.391], [1.629, 9.334, 23.49], [6.914, 6.453, 20.208], [8.64, 3.762, 18.27], [5.132, 1.309, 18.293], [5.134, 0.085, 21.904], [10.381, 2.937, 23.912], [8.629, 9.332, 23.49], [6.877, 2.938, 23.914], [1.632, 2.609, 22.101], [1.631, 4.083, 23.49], [8.798, 10.27, 19.878], [3.381, 2.937, 23.914], [7.139, 9.186, 19.793], [5.09, 5.155, 19.809], [6.878, 1.499, 22.389], [10.385, 6.419, 20.311], [10.127, 1.836, 16.575], [8.632, 4.083, 23.489], [5.154, 10.395, 19.805], [6.812, 1.231, 20.249], [6.962, 2.432, 18.501], [10.38, 1.496, 22.388], [5.13, 5.334, 21.904], [5.122, 5.949, 15.262], [8.916, 0.239, 14.785], [8.767, 6.856, 18.278], [3.337, 9.204, 20.032], [5.899, 3.435, 14.495], [9.223, 9.575, 17.233], [1.871, 3.86, 16.198], [6.014, 0.185, 15.369], [3.398, 4.018, 19.485], [8.557, 6.413, 14.938], [5.712, 2.543, 12.102], [5.261, 7.747, 15.523], [8.89, 0.636, 16.374], [3.861, 8.084, 16.36], [3.027, 2.609, 16.385], [5.549, 8.853, 14.275], [5.874, 4.526, 15.896], [6.714, 7.843, 16.439], [7.982, 8.93, 13.804], [2.698, 5.185, 15.989], [9.007, 3.527, 15.387]]}, "structure_after_r2SCAN": {"cell_angstrom": [10.5, 10.5, 29.0], "elements": "O O O O O Si Si O Si Si Si Si O O O O O O Si O O O Si O Si Si O Si Si O O O O O O Si O O O O Si O O O O Si Si Si O O O Si Si Si O O O O O O O Si O O O Si O O Si Si O O Hf O O O Hf Hf O O O O Hf O O Hf O O Hf O Hf O O O Hf O O O O O Hf Hf O O O O O O O Hf O O O O O O O Hf Hf Hf Hf O O O O O Hf O O Hf Hf O O Hf Hf O O Hf Hf O Hf Hf O O O O O O O V Ag O Ag O V V O O O V O Ag O Ag", "tags": "00011101110100101100001110110011101000110001010010101100001001111000111112211211212111211122221112222112222221121112112221112222221211211211122111111111111111111111", "positions_angstrom": [[0.65, 7.372, 8.536], [7.923, 1.244, 8.764], [8.606, 9.774, 5.751], [10.425, 4.19, 12.32], [2.819, 9.497, 10.763], [7.801, 6.711, 9.942], [7.054, 9.508, 6.194], [6.436, 7.039, 10.743], [7.964, 2.832, 9.119], [5.205, 6.324, 11.52], [3.577, 5.791, 7.126], [2.768, 8.089, 11.645], [9.646, 9.429, 8.059], [1.666, 3.479, 5.199], [8.896, 7.889, 10.039], [0.365, 2.667, 7.298], [7.983, 3.77, 12.694], [2.134, 6.863, 10.741], [6.63, 6.561, 6.929], [2.725, 1.775, 6.821], [2.504, 6.864, 6.527], [7.392, 6.573, 8.374], [2.435, 2.798, 11.132], [1.608, 1.393, 11.124], [6.372, 3.764, 12.961], [6.426, 0.661, 8.502], [5.673, 0.739, 9.944], [9.031, 4.158, 11.5], [10.016, 9.482, 6.491], [9.395, 3.806, 5.427], [9.067, 3.055, 10.294], [4.265, 7.542, 12.053], [1.874, 8.344, 12.97], [0.58, 0.2, 6.308], [5.809, 3.506, 17.354], [1.262, 1.297, 7.311], [8.175, 3.65, 7.74], [7.003, 2.709, 5.5], [6.476, 3.208, 9.75], [4.26, 5.364, 10.633], [0.353, 3.848, 6.151], [1.536, 0.612, 8.739], [5.041, 6.431, 7.218], [3.867, 2.513, 10.442], [3.737, 4.37, 6.381], [0.95, 7.283, 13.831], [5.783, 1.675, 5.81], [3.136, 2.977, 5.816], [5.843, 5.218, 12.509], [4.432, 2.27, 5.082], [2.464, 3.369, 12.655], [7.929, 3.869, 6.153], [2.731, 5.485, 10.124], [1.615, 0.006, 10.254], [6.676, 9.743, 7.767], [6.801, 7.912, 6.024], [5.627, 1.62, 7.444], [6.175, 0.134, 5.368], [2.39, 8.902, 17.583], [0.434, 5.36, 6.768], [0.163, 8.031, 6.074], [10.169, 8.499, 9.265], [0.349, 9.487, 10.357], [8.525, 5.465, 10.687], [0.925, 7.492, 15.445], [0.928, 6.899, 6.98], [2.892, 5.455, 8.558], [7.207, 5.324, 6.042], [5.441, 2.237, 10.581], [1.265, 4.329, 13.236], [1.855, 4.128, 10.373], [1.7, 5.857, 13.414], [11.004, 2.218, 18.16], [2.296, -0.208, 21.412], [11.041, 7.898, 23.422], [1.998, 3.696, 17.454], [7.466, 7.427, 18.014], [4.044, 1.209, 21.895], [1.119, 3.733, 14.745], [11.072, 0.918, 19.802], [7.545, -0.161, 23.366], [9.938, 7.199, 13.28], [11.042, 6.458, 21.898], [5.759, 6.064, 17.596], [7.641, 4.905, 16.032], [9.365, 4.961, 19.229], [5.792, 7.572, 21.608], [2.247, 6.37, 17.798], [2.293, 10.08, 19.29], [4.135, 0.949, 19.743], [5.793, 9.045, 22.996], [9.304, 5.044, 21.412], [4.043, -0.16, 23.368], [9.29, 7.57, 21.61], [4.108, 2.104, 17.99], [4.072, 6.219, 19.694], [9.276, 1.066, 18.114], [7.539, 7.898, 23.424], [5.792, 2.324, 21.604], [7.544, 5.088, 23.367], [5.793, 3.795, 22.995], [2.214, 4.991, 19.28], [5.793, 8.596, 18.03], [11.046, 5.089, 23.372], [4.043, 5.09, 23.37], [4.044, 7.9, 23.422], [9.304, -0.208, 21.412], [2.295, 5.042, 21.412], [11.045, -0.162, 23.37], [0.687, 7.73, 17.434], [11.091, 3.697, 19.541], [9.293, 2.321, 21.61], [7.448, 3.716, 19.396], [11.074, 8.855, 19.32], [2.314, 1.159, 18.01], [2.292, 7.57, 21.611], [7.986, 1.431, 16.05], [3.964, 7.63, 17.999], [4.041, 6.46, 21.897], [7.54, 6.459, 21.898], [2.293, 9.045, 22.997], [7.48, 6.196, 19.679], [9.34, 3.53, 17.716], [5.795, 0.969, 17.79], [5.798, -0.204, 21.411], [11.045, 2.648, 23.419], [9.293, 9.044, 22.997], [7.541, 2.649, 23.421], [2.296, 2.321, 21.608], [2.295, 3.794, 22.997], [9.449, 10.003, 19.346], [4.045, 2.648, 23.421], [7.786, 8.919, 19.329], [5.736, 4.836, 19.256], [7.542, 1.211, 21.896], [11.041, 6.158, 19.781], [10.807, 1.428, 16.147], [9.296, 3.794, 22.996], [5.814, 10.092, 19.342], [7.439, 0.973, 19.764], [7.568, 2.195, 18.062], [11.044, 1.208, 21.895], [5.794, 5.045, 21.41], [5.755, 6.142, 14.818], [9.443, -0.234, 14.539], [9.383, 6.551, 17.803], [3.968, 8.945, 19.576], [6.023, 3.541, 14.527], [9.721, 9.326, 17.136], [2.625, 3.62, 15.817], [6.535, 0.313, 14.894], [3.992, 3.691, 19.237], [8.908, 6.258, 14.918], [5.788, 2.471, 12.151], [5.835, 7.874, 15.101], [9.49, 0.341, 16.057], [4.429, 8.155, 15.959], [3.56, 2.229, 15.921], [6.078, 8.962, 13.816], [6.015, 4.725, 15.906], [7.326, 7.908, 16.001], [8.301, 8.696, 13.265], [3.746, 4.806, 15.745], [9.355, 3.43, 15.264]]}, "run_times": ["melt and quench of 2 cells with the learned potential PET-MAD, 64 runs (164 atoms): 2,254 to 5,257 s each on 4 vCPUs (AMD EPYC, Intel Xeon).", "r²SCAN relaxation, 126 runs (164 atoms): 85 to 1,202 s each on 16 vCPUs (AMD EPYC, Intel Xeon).", "HSE06 single point, 4 runs (164 atoms): 884 to 1,703 s each on 16 vCPUs (Intel Xeon)."]}